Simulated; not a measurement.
{"formula": "DyTl", "space_group": "Pm-3m", "property": "orbital make-up of the electronic states", "method": {"name": "r²SCAN, with Löwdin's projections of the states", "program": "our DFT code", "known_error": "In our tests on 61 crystals, our DFT code and VASP agreed within 0.05 eV on a centre and 1 point on a share nine times in ten, but another choice of orbitals often changes a share by 10 to 60% of itself, and typically moves a centre by 0.1 eV, or by 0.3 for an early metal's d and 0.7 for a metal's p."}, "notes": ["Our DFT code projects the states on free atoms' orbitals, made orthogonal by Löwdin's method, and our own script averages over energy, so counts and shares are approximate.", "A shell's centre is the mean energy of the middle 80% of its filled states, over all its element's atoms, and its marks are the means around their 10% and 90% points. Its count includes its share of the bonds, so a formally empty shell has one too.", "Energies are from the Fermi level, and states are counted down to −17 eV. A shell may have gaps between its marks, so its centre is a mean and needn't be a level. Weight in a distant band can pull a mark far out, and the centre too.", "Densities of states are of both spins, and are converged to about 5%, except beside narrow peaks and in dips. Those at the Fermi level are averaged over about 0.1 eV, so beside a steep edge they take in its tail.", "The rest of the states lies in shells that aren't named, such as most elements' outer s, or in no orbital, as between the atoms. Most metals' empty p shells aren't projected on, so their neighbours' counts and shares take in part of that weight.", "The d shell of Dy is wide enough to take in part of the neighbours' states, so its weight in the filled states and at the Fermi level can be too high.", "These states are calculated without spin–orbit coupling, which would split Tl 6p.", "The remaining notes are on the crystal's structure and ground state.", "A real form can lie above another if it is made at high pressure or temperature. DFT can also misrank two forms, as r²SCAN puts rutile above anatase, and hcp Co above bcc.", "Dy is calculated as trivalent, with its 4f electrons held in the core, so their moment and levels are left out. Its PAW file is pslibrary's, regenerated with an added f projector that was set by agreement with VASP.", "The ground state's values with spin–orbit coupling are our DFT code's without it, plus the changes that VASP finds in r²SCAN, since our DFT code can't add it with our PAW files that hold 4f electrons in the core."], "structure": {"cell": {"a": 3.764}, "sites": [["Dy", "1a", 0, 0, 0], ["Tl", "1b", 0.5, 0.5, 0.5]], "relaxed_in": "r²SCAN", "starting_structure": "a measured one from the Crystallography Open Database"}, "values": {"filled_shells": {"Dy 5d": {"electrons_per_atom": 2.1, "centre_eV": -2.15, "lower_mark_eV": -7.4, "upper_mark_eV": -0.2}, "Tl 6s": {"electrons_per_atom": 1.3, "centre_eV": -7.09, "lower_mark_eV": -8.4, "upper_mark_eV": -4.1}, "Tl 6p": {"electrons_per_atom": 2.1, "centre_eV": -2.14, "lower_mark_eV": -5.7, "upper_mark_eV": -0.6}}, "states_at_the_fermi_level_per_eV_per_atom": 0.69, "mean_states_per_eV_per_atom_in_ranges_from_the_fermi_level": {"−1.5 to 0 eV": 0.59, "−0.3 to 0 eV": 0.73, "0 to 0.3 eV": 0.46, "0 to 1.5 eV": 0.97}, "shares_at_the_fermi_level_percent": {"Dy 5d": 72, "Tl 6p": 19, "Tl 6s": 4, "the rest": 5}, "states_at_the_fermi_level_per_eV_per_atom_of_its_element": {"Dy 5d": 1.0, "Tl 6s": 0.057, "Tl 6p": 0.26}}, "ground_state": {"method": "r²SCAN", "program": "our DFT code", "energy_above_hull_meV_per_atom": 16, "magnetic_order_without_4f_moments": "none"}, "notes_on_the_results": {"notes": ["Within 1.5 eV of the Fermi level the density of states, per eV and atom and averaged over about 0.1 eV, is highest (1.82) at +0.80 eV. Within 1.5 eV of the Fermi level it is lowest (0.32) at +0.25 eV.", "The remaining notes are on the crystal's structure and ground state.", "The crystal lies 16 meV per atom above another structure of this formula, one built by analogy with a form of DyGa, in space group Cmcm."]}, "run_times": {"this_property": ["Our DFT code, r²SCAN single point with density of states (2 atoms, 10×10×10 k-mesh, 18×18×18 k-mesh for the density of states): 8 s on 4 vCPUs (AMD EPYC)."]}}